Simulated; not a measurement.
{"formula": "LiCaNiF6", "space_group": "P-31c", "property": "shifts of the vibrations at Γ with pressure", "method": {"name": "harmonic modes at Γ, from force constants by displacements in r²SCAN+U, in cells with 2% less and more volume, with the shape and atoms relaxed, in the same magnetic order", "program": "The DFT code, with our own scripts for the modes and their slopes", "known_error": "We haven't tested a magnet's slopes against measurement, but in 14 insulators without moments, half of 62 measured slopes, all under 10 cm⁻¹ per GPa, were met within 0.4."}, "notes": ["A Grüneisen parameter is −d ln ν/d ln V, and a slope is that times the frequency over the bulk modulus, both at zero pressure and 0 K.", "In our tests, two codes' Grüneisen parameters differed by up to 0.15 for lines above 170 cm⁻¹, and mostly by up to 0.4 for those from 90 to 150, and none under 90 was compared. For a line near 90 cm⁻¹ that pressure softens fast, they were −5.9 and −4.4.", "Polar modes are taken at their transverse frequencies.", "The remaining notes are on the crystal's structure and ground state.", "In our tests on five chlorides and bromides, the gap in r²SCAN with a U was up to 1.5 eV too narrow. We have tested no fluoride, whose gap may be several eV too narrow.", "r²SCAN+U can choose the wrong magnetic order, or give one to a crystal that really has none."], "caution": "The crystal's structure or ground state is in some doubt; see the notes after the results.", "structure": {"cell": {"a": 5.077, "c": 9.73}, "sites": [["Li", "2c", "1/3", "2/3", 0.25], ["Ca", "2b", 0, 0, 0], ["Ni", "2d", "2/3", "1/3", 0.25], ["F", "12i", 0.0159, 0.3648, 0.6408]], "relaxed_in": "r²SCAN+U (U = 2.4 eV on Ni)", "starting_structure": "a calculated one from the Materials Project"}, "values": {"highest_mode_slope_cm-1_per_GPa": 6.4, "highest_mode_gruneisen_parameter": 0.78, "least_gruneisen_parameter_of_modes_from_50_cm-1": -1.4, "modes": [{"frequency_cm-1": 91, "symmetry": "Eg", "allowed_in": "Raman", "gruneisen_parameter": 1.2, "slope_cm-1_per_GPa": 1.6, "kinetic_energy_and_motion": "F 68%, Ni 29%; shifts NiF₆ groups"}, {"frequency_cm-1": 114, "symmetry": "A2g", "allowed_in": "neither Raman nor infrared", "gruneisen_parameter": 0.7, "slope_cm-1_per_GPa": 1.1, "kinetic_energy_and_motion": "F 66%, Ni 33%; shifts NiF₆ groups"}, {"frequency_cm-1": 116, "symmetry": "Eu", "allowed_in": "infrared", "gruneisen_parameter": -0.4, "slope_cm-1_per_GPa": -0.6, "kinetic_energy_and_motion": "F 90%; turns NiF₆ groups"}, {"frequency_cm-1": 123, "symmetry": "A2u", "allowed_in": "infrared", "gruneisen_parameter": -1.4, "slope_cm-1_per_GPa": -2.5, "kinetic_energy_and_motion": "F 73%, Ca 26%; turns NiF₆ groups"}, {"frequency_cm-1": 150, "symmetry": "Eg", "allowed_in": "Raman", "gruneisen_parameter": 0.2, "slope_cm-1_per_GPa": 0.5, "kinetic_energy_and_motion": "F 100%; turns NiF₆ groups"}, {"frequency_cm-1": 153, "symmetry": "Eu", "allowed_in": "infrared", "gruneisen_parameter": 0.2, "slope_cm-1_per_GPa": 0.5, "kinetic_energy_and_motion": "F 74%, Ca 26%; bends NiF₆ groups"}, {"frequency_cm-1": 184, "symmetry": "Eu", "allowed_in": "infrared", "gruneisen_parameter": 0.85, "slope_cm-1_per_GPa": 2.2, "kinetic_energy_and_motion": "Ca 80%, F 18%"}, {"frequency_cm-1": 214, "symmetry": "Eg", "allowed_in": "Raman", "gruneisen_parameter": 1.3, "slope_cm-1_per_GPa": 3.9, "kinetic_energy_and_motion": "F 88%; bends NiF₆ groups"}, {"frequency_cm-1": 215, "symmetry": "A2g", "allowed_in": "neither Raman nor infrared", "gruneisen_parameter": 0.38, "slope_cm-1_per_GPa": 1.1, "kinetic_energy_and_motion": "F 37%, Li 36%, Ni 27%; bends NiF₆ groups"}, {"frequency_cm-1": 219, "symmetry": "A2u", "allowed_in": "infrared", "gruneisen_parameter": 0.07, "slope_cm-1_per_GPa": 0.2, "kinetic_energy_and_motion": "Ni 37%, F 36%, Li 28%; bends NiF₆ groups"}, {"frequency_cm-1": 228, "symmetry": "A1u", "allowed_in": "neither Raman nor infrared", "gruneisen_parameter": 0.46, "slope_cm-1_per_GPa": 1.5, "kinetic_energy_and_motion": "Ca 56%, F 44%"}, {"frequency_cm-1": 239, "symmetry": "A1u", "allowed_in": "neither Raman nor infrared", "gruneisen_parameter": 0.37, "slope_cm-1_per_GPa": 1.2, "kinetic_energy_and_motion": "F 91%; bends NiF₆ groups"}, {"frequency_cm-1": 246, "symmetry": "A2g", "allowed_in": "neither Raman nor infrared", "gruneisen_parameter": 1.8, "slope_cm-1_per_GPa": 6.3, "kinetic_energy_and_motion": "F 85%; turns NiF₆ groups"}, {"frequency_cm-1": 247, "symmetry": "Eu", "allowed_in": "infrared", "gruneisen_parameter": 0.44, "slope_cm-1_per_GPa": 1.5, "kinetic_energy_and_motion": "F 55%, Ca 28%, Ni 16%; bends NiF₆ groups"}, {"frequency_cm-1": 256, "symmetry": "A1g", "allowed_in": "Raman", "gruneisen_parameter": 0.21, "slope_cm-1_per_GPa": 0.7, "kinetic_energy_and_motion": "F 100%; bends NiF₆ groups"}, {"frequency_cm-1": 275, "symmetry": "Eu", "allowed_in": "infrared", "gruneisen_parameter": 1.5, "slope_cm-1_per_GPa": 5.8, "kinetic_energy_and_motion": "F 77%, Ca 22%"}, {"frequency_cm-1": 276, "symmetry": "Eg", "allowed_in": "Raman", "gruneisen_parameter": 0.62, "slope_cm-1_per_GPa": 2.4, "kinetic_energy_and_motion": "F 93%; bends NiF₆ groups"}, {"frequency_cm-1": 296, "symmetry": "A2u", "allowed_in": "infrared", "gruneisen_parameter": 3.19, "slope_cm-1_per_GPa": 13.4, "kinetic_energy_and_motion": "F 50%, Ca 31%, Li 16%"}, {"frequency_cm-1": 325, "symmetry": "Eg", "allowed_in": "Raman", "gruneisen_parameter": 2.19, "slope_cm-1_per_GPa": 10.1, "kinetic_energy_and_motion": "F 75%, Li 19%"}, {"frequency_cm-1": 331, "symmetry": "Eu", "allowed_in": "infrared", "gruneisen_parameter": 2.49, "slope_cm-1_per_GPa": 11.6, "kinetic_energy_and_motion": "F 66%, Li 25%"}, {"frequency_cm-1": 331, "symmetry": "A2g", "allowed_in": "neither Raman nor infrared", "gruneisen_parameter": 2.28, "slope_cm-1_per_GPa": 10.7, "kinetic_energy_and_motion": "F 51%, Li 49%"}, {"frequency_cm-1": 332, "symmetry": "A2u", "allowed_in": "infrared", "gruneisen_parameter": 1.98, "slope_cm-1_per_GPa": 9.3, "kinetic_energy_and_motion": "Li 45%, F 27%, Ca 24%"}, {"frequency_cm-1": 335, "symmetry": "A1g", "allowed_in": "Raman", "gruneisen_parameter": 1.43, "slope_cm-1_per_GPa": 6.8, "kinetic_energy_and_motion": "F 100%; bends NiF₆ groups"}, {"frequency_cm-1": 356, "symmetry": "Eg", "allowed_in": "Raman", "gruneisen_parameter": 1.17, "slope_cm-1_per_GPa": 5.9, "kinetic_energy_and_motion": "F 61%, Li 23%, Ni 16%"}, {"frequency_cm-1": 364, "symmetry": "Eu", "allowed_in": "infrared", "gruneisen_parameter": 1.27, "slope_cm-1_per_GPa": 6.5, "kinetic_energy_and_motion": "F 58%, Ni 21%; bends NiF₆ groups"}, {"frequency_cm-1": 373, "symmetry": "A1u", "allowed_in": "neither Raman nor infrared", "gruneisen_parameter": 1.26, "slope_cm-1_per_GPa": 6.7, "kinetic_energy_and_motion": "F 74%, Ca 26%; bends NiF₆ groups"}, {"frequency_cm-1": 400, "symmetry": "Eu", "allowed_in": "infrared", "gruneisen_parameter": 1.73, "slope_cm-1_per_GPa": 9.8, "kinetic_energy_and_motion": "Li 57%, F 43%"}, {"frequency_cm-1": 405, "symmetry": "Eg", "allowed_in": "Raman", "gruneisen_parameter": 1.68, "slope_cm-1_per_GPa": 9.6, "kinetic_energy_and_motion": "Li 51%, F 49%"}, {"frequency_cm-1": 481, "symmetry": "A2u", "allowed_in": "infrared", "gruneisen_parameter": 0.87, "slope_cm-1_per_GPa": 6.0, "kinetic_energy_and_motion": "F 62%, Ni 30%; stretches Ni–F antisymmetrically"}, {"frequency_cm-1": 486, "symmetry": "Eu", "allowed_in": "infrared", "gruneisen_parameter": 1.08, "slope_cm-1_per_GPa": 7.4, "kinetic_energy_and_motion": "F 68%, Ni 30%; stretches Ni–F antisymmetrically"}, {"frequency_cm-1": 492, "symmetry": "Eg", "allowed_in": "Raman", "gruneisen_parameter": 1.06, "slope_cm-1_per_GPa": 7.3, "kinetic_energy_and_motion": "F 67%, Ni 31%; stretches Ni–F antisymmetrically"}, {"frequency_cm-1": 534, "symmetry": "A1g", "allowed_in": "Raman", "gruneisen_parameter": 0.82, "slope_cm-1_per_GPa": 6.2, "kinetic_energy_and_motion": "F 100%; stretches Ni–F symmetrically"}, {"frequency_cm-1": 549, "symmetry": "A1u", "allowed_in": "neither Raman nor infrared", "gruneisen_parameter": 0.93, "slope_cm-1_per_GPa": 7.2, "kinetic_energy_and_motion": "F 91%; stretches Ni–F symmetrically"}, {"frequency_cm-1": 581, "symmetry": "A2g", "allowed_in": "neither Raman nor infrared", "gruneisen_parameter": 0.78, "slope_cm-1_per_GPa": 6.4, "kinetic_energy_and_motion": "F 61%, Ni 28%; stretches Ni–F antisymmetrically"}], "bulk_modulus_GPa": 71, "percent_change_of_axes_for_1_percent_of_volume": {"a": 0.32, "c": 0.35}}, "ground_state": {"method": "r²SCAN+U", "program": "dft", "energy_above_hull_meV_per_atom": 23, "magnetic_order": "antiferromagnetic", "kind_of_order_is_decided_in_this_method": false}, "notes_on_the_results": {"notes": ["A separate calculation of its harmonic spectrum, by frozen waves, found no imaginary mode at its own wavevectors.", "The remaining notes are on the crystal's structure and ground state.", "Another structure of this formula, one from the Materials Project in space group Cc, which starts out like the crystal and relaxes to a lower minimum that is 2% smaller in volume, lies 10 meV per atom below the crystal.", "The magnetic order is undecided, since the lowest states are too close to rank with confidence.", "The gap depends on the order: in r²SCAN+U and on the same k-points, another state, with a net moment of 3.0 μB per formula unit, has a gap that is 0.05 eV narrower."]}, "run_times": {"this_property": ["r²SCAN+U relaxation in a fixed cell, 5 runs (18 atoms, 256 k-points, spin-polarised): from 23 s (1 step) to 48 s (4 steps) on 16 vCPUs (AMD EPYC), summing to 2.7 min.", "r²SCAN+U finite-difference Γ-point phonons with their ground state, 3 runs (18 atoms, 75 k-points, spin-polarised): 4.8 to 7.9 min each on 16 vCPUs (Intel Xeon), summing to 18 min.", "Together these used 5.6 vCPU-hours."]}}